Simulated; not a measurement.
{"formula": "CuBSe2", "space_group": "Pna2_1", "property": "electronic permittivity and Born charges", "method": {"name": "HSE06 perturbation theory, with the ions held, on the structure from r²SCAN", "program": "dft", "known_error": "In our tests of HSE06 on 19 crystals without moments, the electronic permittivity was typically 2% from the measured one, and at worst 35% too low."}, "notes": ["The indices and the reflectance, at normal incidence, hold well below the gap and above the vibrations, and the polarisability is by Clausius and Mossotti's relation. A single permittivity is a mean over directions, and the single index and the reflectance follow from the mean electronic permittivity. The principal indices are listed lowest first, and the birefringence is their spread.", "Tensors have x along a and y in the plane of a and b, and a Born tensor is that of the atom at its site's listed position, with a row for each direction of the field. An element's sites are numbered in the structure's order.", "The structure's stability wasn't tested in HSE06.", "The remaining notes are on the crystal's structure and ground state.", "r²SCAN puts Cu's and Ag's filled d levels too high, so such a compound's gap is typically 0.6 to 1.1 eV too narrow, and can close."], "caution": "Some of these results are doubtful; see the notes after them.", "values": {"electronic_permittivity": 7.64, "refractive_index": 2.76, "principal_refractive_indices": [2.718, 2.772, 2.801], "birefringence": 0.084, "reflectance_below_the_gap": 0.22, "electronic_polarisability_Å3_per_formula_unit": 11.1, "electronic_permittivity_tensor": [[7.68, 0, 0], [0, 7.39, 0], [0, 0, 7.85]], "born_charges_e": [{"site": "Cu", "mean": 0.67, "tensor": [[0.61, 0.07, 0.05], [0.15, 0.72, 0.01], [0.01, -0.07, 0.67]]}, {"site": "B", "mean": 1.5, "tensor": [[1.5, -0.16, 0.04], [0.09, 1.43, 0.27], [-0.03, -0.01, 1.58]]}, {"site": "Se1", "mean": -1.08, "tensor": [[-0.76, -0.12, -0.13], [-0.22, -1.1, -0.46], [-0.08, -0.38, -1.39]]}, {"site": "Se2", "mean": -1.09, "tensor": [[-1.35, 0.28, 0.11], [0.31, -1.05, 0.11], [0.04, 0.05, -0.86]]}]}, "structure": {"cell": {"a": 6.137, "b": 7.381, "c": 5.986}, "sites": [["Cu", "4a", 0.0876, 0.1257, 0], ["B", "4a", 0.0647, 0.6266, 0.0084], ["Se", "4a", 0.0577, 0.6044, 0.6558], ["Se", "4a", 0.1072, 0.144, 0.607]], "relaxed_in": "r²SCAN", "starting_structure": "a calculated one from the Alexandria database"}, "ground_state": {"method": "r²SCAN", "program": "dft", "energy_above_hull_meV_per_atom": 44, "magnetic_order": "none"}, "notes_on_the_results": {"notes": ["Those differ slightly, which adds to the error of any difference between the runs, and can by itself fail a check.", "The field's first k-mesh was too coarse, so HSE06's response is from a finer one."]}, "run_times": {"this_property": ["HSE06 single point (16 atoms, 3×3×3 k-mesh): 37 s on 16 vCPUs (Intel Xeon).", "HSE06 DFPT permittivity and Born charges with their ground state (16 atoms, 3×3×3 k-mesh): 23 min on 16 vCPUs (Intel Xeon).", "r²SCAN DFPT permittivity and Born charges with their ground state (16 atoms, 3×3×3 k-mesh): 2.0 min on 16 vCPUs (Intel Xeon).", "r²SCAN DFPT permittivity and Born charges with their ground state (16 atoms, 72 k-points, further k-points of its own for the field's response): 61 s on 16 vCPUs (AMD EPYC).", "HSE06 DFPT permittivity and Born charges with their ground state (16 atoms, 64 k-points, further k-points of its own for the field's response): 8.1 min on 32 vCPUs (Intel Xeon).", "Together these used 11 vCPU-hours."]}}